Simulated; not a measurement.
{"formula": "ZnS2", "space_group": "Pa-3", "property": "an insulator's gap by self-consistent GW, the same whatever the starting functional", "method": {"name": "QSGW, starting from the crystal as relaxed in r²SCAN", "program": "VASP 6.6.1; our DFT code", "as_run": ["QSGW, by VASP on top of our DFT code's G₀W₀, on the structure that r²SCAN relaxed in our DFT code, without spin–orbit coupling or phonons. Starting from HSE06, the levels and orbitals are iterated in both G and the screening."], "by_quantity": ["band gap, least direct gap: QSGW"], "in_general": "Quasiparticle self-consistent GW iterates the levels and orbitals until they reproduce themselves, so it doesn't depend on the starting functional. Its screening lacks the attraction between electrons and holes and is too weak, so its gaps were 0.55 eV wider than measured ones on average over 154 crystals (Großmann and colleagues, 2025). Spin–orbit coupling and phonons, which both narrow gaps, are left out. Our DFT code calculates the first step and VASP the further cycles. Our own scripts extrapolate the first step in plane waves and k-points, add the cycles' change, corrected for their coarse mesh, and interpolate onto denser bands."}, "notes": ["QSGW, by VASP on top of our DFT code's G₀W₀, on the structure that r²SCAN relaxed in our DFT code, without spin–orbit coupling or phonons. Starting from HSE06, the levels and orbitals are iterated in both G and the screening."], "values": {"band_gap_by_QSGW_in_eV": 3.17, "least_direct_gap_by_QSGW_in_eV": 3.6}, "structure": {"cell": {"a": 5.949}, "sites": [["Zn", "4a", 0, 0, 0], ["S", "8c", 0.3994, 0.3994, 0.3994]], "relaxed_in": "r²SCAN", "starting_structure": "a calculated one from the Materials Project"}, "notes_on_the_results": {"notes": ["Band gap by QSGW: 3.17 eV, indirect, from Γ to a point near k = (0.23, 0.23, 0.23). The least direct gap is 3.60 eV, at Γ. Here k is in the reciprocal axes of the conventional cell.", "Between the two edge states HSE06 gives a gap of 2.53 eV, one step of GW from it gives 2.96 and QSGW gives 3.17."], "on_the_method": {"caveats": ["The numerical error is about ±0.14 eV, its largest part from interpolating between the mesh's k-points."], "uncertainty_of_the_calculation": {"band gap": "0.14 eV"}}}, "run_times": {"this_calculation": ["Our DFT code, G₀W₀@HSE06 quasiparticle energies with their ground state, 2 runs (12 atoms, 526 bands, 100 eV screening cutoff): 50 s (16 k-points) and 72 s (32 k-points) on 4 vCPUs (Intel Xeon).", "Our DFT code, G₀W₀@r²SCAN quasiparticle energies with their ground state, 4 runs (12 atoms, 4 k-points): from 7 s (578 bands, 105 eV screening cutoff) to 49 s (2,068 bands, 260 eV screening cutoff) on 4 vCPUs, summing to 82 s.", "Our DFT code, r²SCAN single point with band energies (12 atoms, 54 k-points, bands at 3 k-points): 3 s on 4 vCPUs (AMD EPYC)."]}}